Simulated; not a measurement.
{"step": "N2H4* → NH2NH* + H*", "covered_by": "(EtCp)*, 3 in the cell, or 1.9 a nm²", "abbreviations": {"EtCp": "ethylcyclopentadienyl, C7H9"}, "face": "Rh(111)", "about": "Part of a network of reactions for the thermal atomic layer deposition of Rh on itself. The slab was cut from the crystal at rev-vdW-DF2's lattice (a = 3.811 Å), and is 6.6 Å thick, with its lowest 50% of atoms held. In rev-vdW-DF2's tests of this slab with Cl, CO and an adatom, a finer k-mesh than the energies' moved an energy of adsorption by up to 0.01 eV (0.6%), a wider cell (where the site was the same) by 0.04 eV (2.1%), and more held layers by 0.06 eV (3.0%), where the percentages are of those energies' mean size. The clean slab has no moment in rev-vdW-DF2, but r²SCAN+rVV10 has a magnetic state that is 3 meV an atom lower, which isn't used.", "method": "Plane-wave PAW DFT in our DFT code. rev-vdW-DF2 made the structures and vibrations, from starts that learned potentials proposed, and r²SCAN+rVV10, optB88-vdW and RPBE are single points on those structures. optB88-vdW is close kin to rev-vdW-DF2, so their agreement shows little. RPBE has no dispersion, so it binds large fragments too weakly, to the slab and to each other. A star marks what is adsorbed. Energies are electronic, with no zero-point energy unless they say so. PET-MAD ran with D3 dispersion. The slab is Rh100, with its lowest 50 atoms held, in a cell of 1.57 nm² by 25 Å, with a dipole correction. Its k-mesh is 2×2 shifted for structures and 3×3 for energies, which are extrapolated from a Gaussian smearing of 0.2 eV. Each energy had a search for lower electronic states. rev-vdW-DF2's also tested for a magnet, and the other methods have spin only where it found one. In a bond or a structure the slab's atoms are marked (s) and the layer's (l), and z is from the slab's highest atom under the layer alone. Atoms count as bonded within 1.22 times the sum of their covalent radii plus 0.1 Å, and hollows of different stacking aren't told apart. Wavenumbers are with the slab held still, so by the reduced mass the stretch of a bond to one of its atoms is too low, by up to about half where that atom is much the lighter. The layer is held still too, so the stretch of a heavy atom's bond to one of its light atoms can be several times too low. The layer's copies are spectators, and whatever the equation names is added to them. Every structure has that same count, which stay whole on the slab but are arranged anew, and its energy is taken against the layer alone, as its own search arranged it, which needn't be the lowest way. What is added can squeeze the spectators into the rest of a small cell, which can cost more than on a wide face at this coverage. Only a metal atom that is added, bare or in a complex, may bond to spectators, and not if one of its ligands is their like. Any other bond to one counts as another species, and so as another step. Whether such a layer would form, or last at a process's temperature, isn't tested here. Each reactant and product is at its lowest found, in a cell of its own with the whole layer.", "the_layer_alone_in_rev-vdW-DF2": {"copies_by_their_bonds": {"C to 1 Rh (×5)": 3}}, "search": "The learned potential PET-MAD began 18 scans and 40 guesses with the bonds half made, tried tops in 112 further arrangements of the spectators, and refined the lowest. DFT tried 3 of its lowest paths, and a lower one may exist. Moves between sites, of the spectators too, are taken to be faster than the step.", "known_errors": ["Against 15 barriers of small molecules on Ru, Rh, Ir and NiAl, derived from measurements (three are those of functionals that match molecular beams, one of them RPBE), the mean absolute error was 0.41 eV (46% of the mean size) in rev-vdW-DF2, 0.50 (55%) in r²SCAN+rVV10, 0.35 (39%) in optB88-vdW and 0.16 (18%) in RPBE. On average rev-vdW-DF2 put the 7 from the gas 0.56 eV (77%) too low, the 5 splittings on the surface 0.29 eV (31%) too low and the 3 recombinations 0.28 eV (22%) too high. In rev-vdW-DF2, 29 differences between them of over 0.2 eV (0.87 on average) were 58% off, and 86% had the right sign. So rev-vdW-DF2 missed our pass mark (0.2 eV and 25%, with differences under 50% off and 85% right in sign). RPBE met it. Trends between faces are barely tested. No measured case had a halogen, a precursor or a large ligand, or was on Mo or a silicide.", "That check is of clean faces. Among spectators only two values were checked, water's binding among O on Ru and CO's barrier to burning among O on Rh (with 0.44 of a layer, against the measured 0.5), and the mean absolute error was 0.18 eV (20% of the mean size) in rev-vdW-DF2, 0.33 (37%) in r²SCAN+rVV10, 0.18 (21%) in optB88-vdW and 0.27 (30%) in RPBE. These are too few for a pass.", "A lower arrangement may exist. A fragment that is no step's reactant has seldom had such a start.", "Of 161 random states and tops on covered faces, a search twice as long from another seed found one lower by over 0.1 eV for 29 (18%), by 1.12 eV at most, and only a higher one for 25. It found one for 1 of the 2 that had none.", "In 14 random cases with no spin in the narrower cells, VASP's r²SCAN+rVV10 gave the saddles' heights over their two ends within 0.008 eV of this program's on average (1.0% of their mean size), and 0.04 eV at worst."], "outcome": "The top is a saddle that was converged on DFT's forces, with a negative curvature along its mode. DFT relaxations from its two sides gave the structures before and after it. Those could stop at 0.05 eV/Å, so either may be a shelf and no true minimum.", "top_above_the_reactants_eV": {"covered": {"rev-vdW-DF2": 0.81, "r²SCAN+rVV10": 0.8, "optB88-vdW": 0.88, "RPBE": 1.12, "range": "0.32 eV, 35% of their mean size (0.08 eV without RPBE)"}, "clean": {"rev-vdW-DF2": 0.83, "r²SCAN+rVV10": 0.88, "optB88-vdW": 0.86, "RPBE": 0.88}}, "top_above_the_free_molecule_eV": {"covered": {"rev-vdW-DF2": -0.3, "r²SCAN+rVV10": -0.4, "optB88-vdW": -0.27, "RPBE": 0.52, "range": "0.92 eV, 247% of their mean size (0.13 eV without RPBE)", "signs": "differ, but only by RPBE's"}, "clean": {"rev-vdW-DF2": -0.73, "r²SCAN+rVV10": -0.88, "optB88-vdW": -0.66, "RPBE": 0.28}}, "top_above_the_products_eV": {"covered": {"rev-vdW-DF2": 1.11, "r²SCAN+rVV10": 1.22, "optB88-vdW": 1.06, "RPBE": 1.22, "range": "0.16 eV, 14% of their mean size (0.16 eV without RPBE)"}, "clean": {"rev-vdW-DF2": 1.24, "r²SCAN+rVV10": 1.38, "optB88-vdW": 1.21, "RPBE": 1.16}}, "reaction_energy_eV": {"covered": {"rev-vdW-DF2": -0.3, "r²SCAN+rVV10": -0.41, "optB88-vdW": -0.18, "RPBE": -0.1, "range": "0.31 eV, 125% of their mean size (0.23 eV without RPBE)", "signs": "agree"}, "clean": {"rev-vdW-DF2": -0.4, "r²SCAN+rVV10": -0.5, "optB88-vdW": -0.35, "RPBE": -0.28}}, "rise_of_the_top_from_the_clean_face_eV": {"rev-vdW-DF2": 0.43, "r²SCAN+rVV10": 0.49, "optB88-vdW": 0.39, "RPBE": 0.24, "range": "0.25 eV, 65% of their mean size (0.10 eV without RPBE)", "signs": "agree"}, "rates": {"about": "By transition-state theory, at kT/h over the highest in free energy of the top and the two sides, with no tunnelling, diffusion or count of equivalent paths. Where two fragments meet, a constant is per site, and is to be multiplied by both coverages. The adsorbate's atoms vibrate harmonically on a rigid slab, with imaginary modes and those under 50 cm⁻¹ raised to that, which understates the entropy of what is loosely bound. They leave out the layer's own vibrations and the entropy of its arrangements.", "°C": [200, 300, 400], "forward": {"rev-vdW-DF2_zero_point_change_to_the_top_eV": -0.22, "rev-vdW-DF2_prefactor_over_the_top_at_300_°C_per_s": "5.5e+11", "log10_rate_constant_per_s": {"rev-vdW-DF2": [5.4, 6.6, 7.4], "r²SCAN+rVV10": [5.5, 6.6, 7.4], "optB88-vdW": [4.7, 6.0, 6.9], "RPBE": [2.1, 3.9, 5.1], "range": [3.4, 2.7, 2.3], "range_without_RPBE": [0.8, 0.6, 0.5]}}, "backward": {"rev-vdW-DF2_zero_point_change_to_the_top_eV": -0.08, "rev-vdW-DF2_prefactor_over_the_top_at_300_°C_per_s": "2.0e+13", "log10_rate_constant_per_s": {"rev-vdW-DF2": [2.2, 4.2, 5.6], "r²SCAN+rVV10": [1.0, 3.2, 4.8], "optB88-vdW": [2.7, 4.6, 6.0], "RPBE": [1.0, 3.2, 4.8], "range": [1.7, 1.4, 1.2], "range_without_RPBE": [1.7, 1.4, 1.2]}}, "from_the_gas": {"about": "Of an ideal gas that is trapped at every collision, and then either leaves or takes this step, on 15 sites a nm². It assumes a free way to where the path begins, which may be a ready hole in the layer, so the real chance may be orders of magnitude lower.", "collisions_per_site_and_s_at_10_Pa": [14000.0, 13000.0, 12000.0], "log10_chance_per_collision_if_the_way_in_is_free": {"rev-vdW-DF2": [-0.1, -0.5, -0.9], "r²SCAN+rVV10": [0.0, -0.1, -0.4], "optB88-vdW": [-0.3, -0.7, -1.1], "RPBE": [-8.4, -7.6, -7.0], "range": [8.4, 7.5, 6.6], "range_without_RPBE": [0.3, 0.6, 0.7]}}}, "in_rev-vdW-DF2": {"apart": {"N2H4*": "N to 1 Rh", "H*": "H to 3 Rh", "NH2NH*": "N to 2 Rh; N to 1 Rh"}, "along_the_path": {"before": {"eV_against_the_top_on_the_structures_mesh": -0.7, "parting_N4–H5_Å": 1.03, "bonded": "N to 1 Rh (×2)"}, "top": {"eV_against_the_top_on_the_structures_mesh": 0.0, "parting_N4–H5_Å": 1.54, "bonded": "N to 1 Rh (×2); H to 1 Rh"}, "after": {"eV_against_the_top_on_the_structures_mesh": -0.85, "parting_N4–H5_Å": 3.59, "bonded": "N to 1 Rh (×2); H to 3 Rh"}}, "at_the_top": {"bonds_to_the_slab_Å": {"N1–Rh(s)": [2.14], "N4–Rh(s)": [2.08], "H5–Rh(s)": [1.69]}, "own_bonds_Å": {"N1–H2": 1.03, "N1–H3": 1.03, "N1–N4": 1.44, "N4–H6": 1.03}, "bader_charge_e": -0.07, "bader_charges_e": {"N1": -0.65, "H2": 0.37, "H3": 0.37, "N4": -0.62, "H5": 0.13, "H6": 0.34}, "work_function_eV": {"the_layer_alone": 3.77, "with_it": 3.52}, "wavenumbers_cm-1": "844i 144 192 294 362 435 524 580 601 865 1027 1138 1168 1274 1530 3251 3263 3349", "to_the_nearest_spectators_Å": ["H2–H(l) 2.02", "H6–H(l) 2.31", "H5–H(l) 3.37"], "structure_Å": "N1 0.00 0.00 1.87; H2 -0.83 -0.12 2.47; H3 0.77 -0.60 2.21; N4 0.40 1.38 1.81; H5 -0.84 2.07 1.21; H6 1.04 1.62 2.58; Rh(s) -0.34 -0.56 -0.16; Rh(s) 0.98 1.76 -0.15; Rh(s) -1.71 1.83 -0.22; H(l) -2.75 -0.72 2.47; H(l) 3.03 2.74 2.24; H(l) -1.86 5.06 2.39"}}, "notes": ["Some of the clean face's values are from a cell of another width."], "doubts": ["The barrier to getting through the layer from the gas has no estimate here, and may be what limits this step."], "run_times": ["a search for a fragment's layers with the learned potential PET-MAD (196 atoms): 5,414 s on 16 vCPUs (AMD EPYC).", "anneals by molecular dynamics, and relaxations with a learned potential, and not DFT (148 atoms): 151 s on one shared H100.", "relaxations with a learned potential, and not DFT (148 atoms): 2 s on one shared H100.", "rev-vdW-DF2 relaxation of a slab in our DFT code, 4 runs (148 atoms): 280 to 813 s each on 16 vCPUs (AMD EPYC).", "rev-vdW-DF2 single point on a slab in our DFT code, with a search for lower electronic states, 4 runs (148 to 154 atoms): 108 to 4,136 s each on 16 vCPUs (AMD EPYC, Intel Xeon).", "a search for a fragment's poses with the learned potential PET-MAD (106 atoms): 312 s on 16 vCPUs (AMD EPYC).", "a search for a step's saddles with the learned potential PET-MAD, 2 runs (106 to 154 atoms): 2,065 to 4,049 s each on 16 vCPUs (Intel Xeon).", "a search for a fragment's poses among spectators with the learned potential PET-MAD (154 atoms): 890 s on 16 vCPUs (AMD EPYC).", "rev-vdW-DF2 search for a saddle and its ends in our DFT code, with the learned potential PET-MAD choosing the steps (154 atoms): 1,775 s on 16 vCPUs (AMD EPYC).", "r²SCAN+rVV10 single point on a slab in our DFT code, with a search for lower electronic states, 2 runs (148 to 154 atoms): 562 to 775 s each on 16 vCPUs (AMD EPYC, Intel Xeon).", "optB88-vdW single point on a slab in our DFT code, with a search for lower electronic states, 2 runs (148 to 154 atoms): 185 to 231 s each on 16 vCPUs (AMD EPYC, Intel Xeon).", "RPBE single point on a slab in our DFT code, with a search for lower electronic states, 2 runs (148 to 154 atoms): 149 to 163 s each on 16 vCPUs (AMD EPYC, Intel Xeon).", "rev-vdW-DF2 force constants of an adsorbate by finite differences in our DFT code (154 atoms): 2,530 s on 16 vCPUs (Intel Xeon)."]}